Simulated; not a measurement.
{"material": "amorphous Hf₈₆Zr₈Al₆ oxide", "family": "amorphous high-κ oxides", "design": {"base": "Hf", "second": "Al", "second_percent": 6, "third": "Zr", "third_percent": 8, "fourth": null, "fourth_percent": 0, "nitrogen": 0}, "nominal_atomic_percent": {"Al": 2.02, "Hf": 28.96, "O": 66.33, "Zr": 2.69}, "method": "One cell of this glass, which learned potentials quenched from the melt and DFT then relaxed. One cell's values scatter about the glass's. Springs kept the hot anions from pairing. So fast a quench leaves more disorder than a real glass has, and the composition may really crystallise or unmix. VASP then calculated the cells in r²SCAN+rVV10 at one k-point, without spin. A cell counts as relaxed if no force is over 0.15 eV/Å. A learned potential proposes how the ions follow a strain or a field, and directions in which it slides are pinned. That can leave one cell's modulus a fifth too high. The moduli are Voigt's averages, an upper bound. Neighbours are counted within 1.32 times the cation's usual distance to its three nearest anions, and their means are over the cations. The mean bond length averages each kind of bond's median. The formation energy is from the elements' crystals and molecules, whose runs had their own cutoff and k-meshes, with no correction. The electrons' responses are plain r²SCAN's. The spectrum is of independent electrons on a finer mesh, with the empty bands raised by HSE06's shift. Tauc's line is fitted where α is 30,000 to 200,000 per cm, and no gap is given where it ends well below the cells' lowest transitions. The index is at 633 nm, from ε∞ in a finite field, with that spectrum's dispersion.", "check_against_measurements": {"summary": "Against measurements on dense films and bulk glasses of oxides and oxynitrides, this method's mean error, and its root-mean-square error in a change, were: density 1% low and 5% (45 cases); Young's modulus 18% low and 21% (29 cases); index 1% high and 3% (34 cases); dielectric constant κ 3% low and 37% (76 cases); Tauc gap 13% low and 23% (31 cases, and 1 with no value). Over amorphous materials of all sorts, they were 1% high and 2% for 50 bond lengths, and 1% high and 13% for 53 coordination numbers. No formation energy or thermal conductivity was compared.", "properties": {"density": {"bar": "met", "least_change_taken_as_resolved": "12%"}, "Young's modulus": {"bar": "missed, with an error in a change of 21% (23% among films), against a bar of 11% and 64% for predicting no change", "least_change_taken_as_resolved": "26%"}, "refractive index": {"bar": "missed, with an error in a change of 4.1% among films, against a bar of 3.5% and 19% for predicting no change", "least_change_taken_as_resolved": "7%"}, "dielectric constant κ": {"bar": "missed, with an error in a change of 37% (45% among films), against a bar of 15% and 90% for predicting no change", "least_change_taken_as_resolved": "57%"}, "Tauc gap": {"bar": "missed, with an error in a change of 23%, against a bar of 9% and 39% for predicting no change", "least_change_taken_as_resolved": "26%"}, "mean bond length": {"bar": "missed, with an error in a change of 2.7% among films, against a bar of 2% and 22% for predicting no change", "least_change_taken_as_resolved": "4%"}, "mean coordination number": {"bar": "missed, with an error in a change of 13% (15% among films), against a bar of 10% and 69% for predicting no change", "least_change_taken_as_resolved": "17%"}}}, "atoms_in_the_cell": {"Al": 2, "Hf": 29, "O": 67, "Zr": 3}, "density_g_per_cm3": 9.133, "youngs_modulus_gpa": 158.09, "mean_coordination": 6.5, "mean_bond_length_angstrom": 2.107, "formation_energy_ev_per_atom": -3.696, "bulk_modulus_gpa": 169.738, "shear_modulus_gpa": 58.78, "failures": [], "structure_from_the_learned_potential": {"cubic_cell_side_angstrom": 10.635, "positions_angstrom": {"Al": [[1.683, 10.39, 1.35], [0.598, 9.978, 4.219]], "Hf": [[6.49, 2.208, 5.679], [4.332, 6.897, 9.346], [4.625, 7.201, 5.433], [8.872, 0.603, 0.224], [5.5, 10.296, 0.257], [1.893, 1.664, 5.978], [6.932, 5.846, 7.537], [6.401, 9.404, 7.172], [3.674, 8.168, 1.847], [4.093, 1.37, 8.768], [10.124, 3.891, 0.88], [7.967, 7.917, 9.96], [3.436, 3.893, 0.492], [1.987, 3.333, 3.355], [1.049, 6.818, 4.331], [2.533, 9.087, 6.899], [6.641, 3.814, 10.187], [4.91, 4.998, 3.234], [1.113, 6.878, 0.473], [8.95, 2.668, 8.119], [10.357, 7.5, 8.17], [9.78, 1.597, 3.308], [9.239, 10.576, 6.756], [4.433, 1.017, 2.995], [4.155, 4.278, 6.949], [8.312, 6.246, 2.365], [9.756, 4.388, 5.335], [1.292, 4.16, 8.674], [7.198, 10.04, 3.442]], "O": [[8.666, 8.762, 7.443], [2.95, 8.0, 8.459], [3.125, 10.109, 2.436], [0.705, 0.241, 2.757], [8.614, 6.523, 8.62], [6.931, 5.147, 3.289], [9.047, 3.628, 3.496], [7.348, 7.115, 0.907], [2.602, 7.612, 5.453], [5.397, 4.222, 1.326], [3.106, 2.002, 4.377], [1.908, 8.766, 0.641], [2.637, 0.415, 7.639], [8.703, 10.472, 2.197], [4.573, 9.079, 6.364], [3.267, 6.435, 0.418], [7.734, 1.522, 3.897], [7.737, 9.602, 5.395], [10.366, 4.124, 7.328], [0.547, 2.814, 2.151], [8.92, 2.19, 1.462], [4.692, 7.08, 3.353], [7.473, 9.85, 10.437], [9.631, 6.153, 4.009], [4.805, 8.399, 0.146], [10.49, 8.454, 4.247], [4.727, 2.195, 6.95], [9.902, 0.261, 4.914], [5.488, 10.532, 8.715], [10.018, 8.102, 10.202], [5.596, 0.5, 4.572], [3.203, 2.34, 1.779], [1.102, 4.833, 4.499], [7.802, 7.96, 3.429], [10.288, 3.107, 9.659], [0.601, 9.419, 7.764], [1.897, 10.315, 5.314], [0.522, 2.462, 4.721], [5.527, 9.622, 2.295], [0.891, 6.181, 9.121], [10.157, 5.91, 1.362], [8.467, 2.858, 6.088], [5.919, 5.542, 9.445], [6.33, 7.928, 8.582], [0.178, 1.475, 7.188], [3.096, 4.748, 2.439], [4.848, 2.898, 9.838], [7.707, 4.133, 8.482], [5.996, 1.38, 1.638], [5.549, 3.043, 3.864], [0.021, 6.951, 6.288], [1.443, 4.504, 0.256], [8.35, 5.672, 6.062], [4.028, 5.176, 5.088], [4.742, 6.26, 7.274], [8.036, 4.425, 0.978], [2.29, 3.46, 6.87], [3.653, 0.349, 10.502], [0.404, 0.404, 0.23], [3.312, 4.839, 8.862], [2.184, 2.313, 9.33], [6.598, 7.44, 5.996], [6.128, 4.171, 6.456], [7.704, 2.05, 9.862], [1.885, 7.201, 2.559], [7.42, 0.803, 7.063], [9.445, 0.539, 8.837]], "Zr": [[7.208, 3.094, 2.566], [0.923, 0.635, 8.947], [8.671, 7.58, 5.264]]}}, "structure_relaxed_by_dft": {"cubic_cell_side_angstrom": 10.614, "positions_angstrom": {"Al": [[1.85, 10.477, 1.246], [0.644, 9.962, 4.143]], "Hf": [[6.481, 2.186, 5.677], [4.322, 6.906, 9.327], [4.608, 7.186, 5.438], [8.857, 0.598, 0.218], [5.46, 10.293, 0.278], [1.895, 1.655, 5.977], [6.907, 5.821, 7.52], [6.391, 9.399, 7.165], [3.667, 8.141, 1.866], [4.04, 1.376, 8.766], [10.108, 3.889, 0.869], [7.937, 7.921, 9.933], [3.434, 3.956, 0.493], [1.992, 3.33, 3.355], [1.046, 6.8, 4.33], [2.52, 9.073, 6.868], [6.62, 3.8, 10.169], [4.915, 4.991, 3.235], [1.112, 6.894, 0.474], [8.929, 2.659, 8.099], [10.318, 7.465, 8.148], [9.802, 1.591, 3.283], [9.244, 10.538, 6.715], [4.434, 1.052, 3.032], [4.131, 4.264, 6.954], [8.304, 6.23, 2.35], [9.744, 4.38, 5.324], [1.277, 4.153, 8.653], [7.218, 10.013, 3.43]], "O": [[8.622, 8.75, 7.462], [2.901, 7.974, 8.444], [3.186, 10.083, 2.466], [0.792, 0.279, 2.697], [8.576, 6.506, 8.594], [6.933, 5.126, 3.282], [9.05, 3.625, 3.477], [7.323, 7.092, 0.891], [2.591, 7.58, 5.452], [5.396, 4.229, 1.326], [3.131, 2.025, 4.4], [1.923, 8.759, 0.666], [2.618, 0.4, 7.621], [8.724, 10.443, 2.184], [4.555, 9.064, 6.372], [3.266, 6.401, 0.422], [7.738, 1.511, 3.883], [7.763, 9.581, 5.388], [10.333, 4.109, 7.31], [0.549, 2.834, 2.146], [8.916, 2.182, 1.452], [4.692, 7.065, 3.368], [7.421, 9.842, 10.428], [9.621, 6.136, 3.988], [4.765, 8.401, 0.154], [10.487, 8.45, 4.291], [4.666, 2.166, 6.949], [9.925, 0.257, 4.868], [5.428, 10.522, 8.751], [9.989, 8.107, 10.166], [5.606, 0.482, 4.589], [3.203, 2.354, 1.795], [1.1, 4.821, 4.493], [7.807, 7.945, 3.41], [10.263, 3.097, 9.635], [0.559, 9.385, 7.679], [1.919, 10.299, 5.275], [0.54, 2.46, 4.709], [5.58, 9.585, 2.285], [0.879, 6.164, 9.109], [10.136, 5.912, 1.346], [8.447, 2.838, 6.07], [5.879, 5.517, 9.419], [6.289, 7.92, 8.578], [0.159, 1.465, 7.158], [3.095, 4.756, 2.45], [4.817, 2.879, 9.842], [7.69, 4.127, 8.47], [5.967, 1.379, 1.622], [5.548, 3.024, 3.857], [10.603, 6.862, 6.276], [1.437, 4.49, 0.254], [8.294, 5.642, 6.018], [4.044, 5.152, 5.09], [4.727, 6.245, 7.266], [8.023, 4.413, 0.971], [2.266, 3.472, 6.851], [3.482, 0.318, 10.532], [0.404, 0.415, 0.217], [3.298, 4.829, 8.865], [2.152, 2.302, 9.269], [6.579, 7.447, 5.995], [6.105, 4.124, 6.478], [7.683, 2.043, 9.842], [1.882, 7.176, 2.56], [7.379, 0.776, 7.049], [9.41, 0.527, 8.803]], "Zr": [[7.22, 3.082, 2.57], [0.9, 0.613, 8.919], [8.649, 7.552, 5.254]]}}, "run_times": ["melt and quench on the learned potential PET-MAD-S 1.6 (with VASP's single points, to correct its pressure), 6 runs (98 to 101 atoms): 4,024 to 8,072 s each on 4 vCPUs (AMD EPYC, Intel Xeon).", "r²SCAN+rVV10 relaxation in VASP, 6 runs (98 to 101 atoms): 285 to 1,090 s each on 16 vCPUs (AMD EPYC, Intel Xeon).", "r²SCAN response to a field in VASP, 4 runs (98 to 101 atoms): 1,479 to 1,903 s each on 16 vCPUs (AMD EPYC).", "r²SCAN+rVV10 force constants in VASP, 4 runs (98 to 101 atoms): 327 to 826 s each on 16 vCPUs (AMD EPYC).", "r²SCAN+rVV10 elastic constants in VASP, 6 runs (98 to 101 atoms): 812 to 1,308 s each on 16 vCPUs (AMD EPYC, Intel Xeon).", "HSE06 levels in VASP, 4 runs (98 to 101 atoms): 207 to 326 s each on 16 vCPUs (AMD EPYC).", "r²SCAN optical spectrum in VASP, 4 runs (98 to 101 atoms): 555 to 800 s each on 16 vCPUs (AMD EPYC, Intel Xeon)."]}